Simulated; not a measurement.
{"conductor": "RuAl (CsCl type)", "boundary": "Σ5 (310)[001] symmetric tilt boundary", "disorientation_deg": 36.9, "guest": "Ni in place of Ru", "series": ["The resistance that guests add to the Σ5 (310)[001] symmetric tilt boundary of RuAl (CsCl type)", "The resistance that Ni adds to conductors' grain boundaries"], "method": "Landauer transmission at zero bias between two semi-infinite perfect crystals, from plane-wave PAW DFT in our DFT code, in r²SCAN, PBEsol and LAK (the meta-GGA of Lebeda, Aschebrock and Kümmel), all on one structure. The junction's potential comes from a slab of 102 atoms, with about 15 Å or more of each crystal, k-points that span 38 Å or more, a Gaussian smearing of 0.1 eV and no search for lower electronic states. Each crystal's potential comes from a bulk run of its own. The plane waves fade out smoothly around 480 eV in r²SCAN, 360 eV in PBEsol and 570 eV in LAK. The conductance per area, G, is averaged over the electrons' energies at 300 K, with the atoms at rest, and is summed over 548 inequivalent k-points in r²SCAN, which the program refined. With G₁ and G₂ the perfect crystals' ballistic conductances, the specific resistance is 1/G − (1/G₁ + 1/G₂)/2, a formula that takes the arriving electrons' directions to be randomised. 1 fΩ m² is 10⁻¹⁵ Ω m². Those sizes and methods are of the cell with 3.55 guests per nm². The clean boundary has the same cutoffs, in its own repeat.", "structure_found_by": "The clean boundary is flat, ordered and at 0 K. 759 trials on interatomic potentials, ranked by the learned potential PET-MAD, proposed its forms, at the crystal's own composition. r²SCAN relaxed the best in a periodic bicrystal, whose boundaries are about 13 Å apart, and this is the lowest that ended soundly, or the simplest that ties with it. It was then set between two perfect crystals at r²SCAN's lattice, which were held at the offset of that bicrystal's grains, and r²SCAN relaxed the 18 Å between them again, in a slab with about 7 Å or more of each. At 1.18 guests per nm², a learned potential proposed the guest's sites, r²SCAN relaxed 6 of them, and the lowest sound one was taken. Each denser cell starts from that site in a smaller repeat, with no new search, so it needn't be the lowest form at its coverage, and whether it would form wasn't calculated. Every cell was relaxed as a bicrystal with guests at one of its two boundaries, whose grains could part and slide, and then between perfect crystals as the clean one was. The guests are an ordered array, and not a random one. The dilute guest had no moment over 0.1 μB, so no cell has spin.", "tests": "On 15 ordered grain boundaries in 11 conductors, 25 Å of each crystal in the slab changed the resistance by at most 0.5%. Relaxing a region about 10 Å thicker around each of those boundaries changed its resistance by at most 2%. As a second code, SIESTA with TBtrans repeated 200 of our smaller ordered boundaries in PBEsol, on the same structures and by the same formula. Of those, 95 had a guest, and 183 were drawn at random. It gave no result on 2 more. Our DFT code's whole resistance differed from SIESTA's by a median 1.3%, and by at most 20%. In seven null tests, in which the guest was the host's own atom in a shaken supercell, the resistance came within 1.5% of the clean boundary's, and our margin for a real change is twice that. Without the refined run, what the guests add in the main method moved by a median 0.2% of the clean boundary's resistance, and by at most 3%, in 51 cells of 19 cases. A null test at copper's coherent twin was then 3.6% off, so without that run the margin is 7% at a boundary that reflects under a tenth.", "lab_check": "We found no usable measurement of what a known amount of an impurity adds to a boundary's resistance. On elemental metals' clean boundaries this method missed its lab check, as in earlier studies, since real polycrystals resisted up to several times as much.", "the_dilute_site": {"about": "In r²SCAN, PBEsol and RPBE, on r²SCAN's structures, scaled to each method's lattice, at a fixed length and at 0 K. A negative energy favours the boundary over the guest's lowest such site in the bulk. In 20 tests, twice the area moved such an energy by about 0.04 eV on average (3 to 6% of the mean size), and by 0.2 eV at most. The lab check above isn't of these energies.", "sort": "in place of Ru", "distance_from_the_boundary's_plane_A": 3.27, "segregation_energy_eV": {"r²SCAN": 0.22, "PBEsol": 0.15, "RPBE": 0.15}}, "by_coverage": [{"guests_per_nm2": 1.18, "guests'_spacing_along_their_rows_and_between_those_A": [8.9, 9.5], "doubts": ["Some of these results are doubtful; see the notes after them."], "results": {"r²SCAN": {"specific_resistance_fOhm_m2": 2.58, "conductance_per_fOhm_m2": 0.2989, "perfect_crystal's_ballistic_conductance_per_fOhm_m2": 1.31, "percent_of_channels_reflected": 77.1, "program's_estimate_of_the_k_sum's_error_in_the_conductance_percent": 0.6}, "PBEsol": {"specific_resistance_fOhm_m2": 2.43, "conductance_per_fOhm_m2": 0.3131, "perfect_crystal's_ballistic_conductance_per_fOhm_m2": 1.31, "percent_of_channels_reflected": 76.1, "program's_estimate_of_the_k_sum's_error_in_the_conductance_percent": 0.6}, "LAK": {"specific_resistance_fOhm_m2": 2.76, "conductance_per_fOhm_m2": 0.2838, "perfect_crystal's_ballistic_conductance_per_fOhm_m2": 1.3, "percent_of_channels_reflected": 78.2, "program's_estimate_of_the_k_sum's_error_in_the_conductance_percent": 0.8}}, "clean_boundary's_specific_resistance_fOhm_m2": {"r²SCAN": 2.39, "PBEsol": 2.24, "LAK": 2.57}, "added_resistance_fOhm_m2": {"r²SCAN": 0.19, "PBEsol": 0.19, "LAK": 0.19}, "added_as_percent_of_the_clean": {"r²SCAN": 8, "PBEsol": 8, "LAK": 7}, "agreement": "All 3 methods with a value have it raise the resistance, by 7% to 8%.", "in_r²SCAN": {"guest's_neighbours_within_1.25_times_its_shortest_bonds_A": {"Al": [2.55, 2.55, 2.59, 2.59, 2.59, 2.6, 2.6, 2.6], "Ru": [2.94, 2.94, 2.96, 2.99, 3.0]}, "widening_over_the_clean_boundary_A": 0.0, "grains'_slide_from_the_start_A": 0.01, "largest_change_in_a_distance_under_3.5_A_from_the_start_A": 0.02, "guest's_Bader_charge_e": -0.99}, "notes_on_the_results": {"doubts": ["In r²SCAN and PBEsol and LAK this cell or the clean one lacks the second, refined self-consistent run, so their difference is less sure.", "In the transmission's longer slab r²SCAN leaves a force of 0.11 eV/Å on a relaxed atom."]}}, {"guests_per_nm2": 3.55, "guests'_spacing_along_their_rows_and_between_those_A": [3.0, 9.4], "doubts": ["Some of these results are doubtful; see the notes after them."], "results": {"r²SCAN": {"specific_resistance_fOhm_m2": 2.48, "conductance_per_fOhm_m2": 0.3085, "perfect_crystal's_ballistic_conductance_per_fOhm_m2": 1.31, "percent_of_channels_reflected": 76.4, "program's_estimate_of_the_k_sum's_error_in_the_conductance_percent": 0.8}, "PBEsol": {"specific_resistance_fOhm_m2": 2.33, "conductance_per_fOhm_m2": 0.3232, "perfect_crystal's_ballistic_conductance_per_fOhm_m2": 1.31, "percent_of_channels_reflected": 75.4, "program's_estimate_of_the_k_sum's_error_in_the_conductance_percent": 0.8}, "LAK": {"specific_resistance_fOhm_m2": 2.65, "conductance_per_fOhm_m2": 0.2927, "perfect_crystal's_ballistic_conductance_per_fOhm_m2": 1.3, "percent_of_channels_reflected": 77.5, "program's_estimate_of_the_k_sum's_error_in_the_conductance_percent": 0.8}}, "clean_boundary's_specific_resistance_fOhm_m2": {"r²SCAN": 2.39, "PBEsol": 2.24, "LAK": 2.57}, "added_resistance_fOhm_m2": {"r²SCAN": 0.08, "PBEsol": 0.09, "LAK": 0.08}, "added_as_percent_of_the_clean": {"r²SCAN": 3, "PBEsol": 4, "LAK": 3}, "agreement": "All 3 methods with a value have it raise the resistance, by 3% to 4%.", "in_r²SCAN": {"guest's_neighbours_within_1.25_times_its_shortest_bonds_A": {"Al": [2.51, 2.51, 2.58, 2.58, 2.59, 2.59, 2.61, 2.61], "Ru": [2.93, 2.94, 2.95], "Ni": [2.98, 2.98]}, "widening_over_the_clean_boundary_A": 0.0, "grains'_slide_from_the_start_A": 0.05, "largest_change_in_a_distance_under_3.5_A_from_the_start_A": 0.1, "guest's_Bader_charge_e": -1.12}, "notes_on_the_results": {"doubts": ["In r²SCAN and PBEsol and LAK this cell or the clean one lacks the second, refined self-consistent run, so their difference is less sure.", "In the transmission's longer slab r²SCAN leaves a force of 0.11 eV/Å on a relaxed atom."]}}], "the_boundary": {"about": "In r²SCAN, for the clean boundary in the periodic bicrystal. A bond joins unlike atoms within 3.23 Å. An atom is disturbed if its neighbours lie, as a root mean square, over a tenth of the shortest bond from their places in either grain.", "lattice_constants_A": [2.983, 2.983, 2.983], "energy_J_m2": 1.424, "excess_volume_A3_per_A2": 0.25, "repeat's_area_A2": 28.1, "the_boundary's_plane_is": "no mirror or glide plane", "disturbed_atoms_per_nm2": 42.6, "net_bonds_missing_per_nm2": 21.3, "shortest_distances_A": {"bicrystal": {"Al–Al": 2.65, "Al–Ru": 2.41, "Ru–Ru": 2.57}, "bulk": {"Al–Al": 2.98, "Al–Ru": 2.58, "Ru–Ru": 2.98}}}, "structure_at_3.55_guests_per_nm2": {"guest's_place_among_the_atoms_between_counted_from_0": 12, "repeat_in_the_plane_A": [[2.983, 0.0, 0.0], [0.0, 9.4332, 0.0]], "lower_crystal": {"fills_the_heights_below_A": 3.127, "vectors_A": [[2.983, 0.0, 0.0], [0.0, 9.4332, 0.0], [0.0, -2.83, 0.9433]], "atoms_A": [["Ru", -1.49, 6.684, 4.542], ["Al", 0.002, 5.741, 6.428]]}, "atoms_between_A": [["Al", 0.002, 4.798, 3.593], ["Ru", 1.493, 0.077, 3.595], ["Al", 0.002, 1.965, 4.54], ["Ru", 1.493, 6.688, 4.532], ["Al", 0.001, 8.572, 5.501], ["Ru", 1.493, 3.859, 5.474], ["Al", 0.001, 5.743, 6.414], ["Ru", 1.493, 1.046, 6.453], ["Al", 0.001, 2.918, 7.341], ["Ru", 1.493, 7.601, 7.38], ["Al", 0.001, 0.071, 8.248], ["Ru", 1.493, 4.764, 8.305], ["Ni", 1.493, 1.977, 9.226], ["Al", 0.001, 6.638, 9.289], ["Al", 0.001, 3.921, 10.06], ["Ru", 1.493, 8.606, 10.142], ["Al", 0.001, 0.94, 10.953], ["Ru", 1.492, 5.692, 11.331], ["Al", 0.001, 7.753, 11.921], ["Ru", -0.001, 2.951, 12.264], ["Ru", 1.491, 0.758, 13.095], ["Al", 0.0, 5.388, 13.364], ["Ru", 1.491, 3.55, 14.253], ["Al", -0.001, 8.468, 14.461], ["Ru", 1.491, 6.491, 15.06], ["Al", -0.001, 1.709, 15.151], ["Al", -0.001, 4.654, 16.16], ["Ru", 1.491, 9.36, 16.179], ["Ru", 1.491, 2.749, 17.031], ["Al", -0.001, 7.437, 17.046], ["Ru", 1.491, 5.597, 18.01], ["Al", -0.001, 0.897, 18.047], ["Al", -0.001, 3.7, 18.93], ["Ru", 1.491, 8.416, 18.94], ["Al", -0.001, 6.534, 19.9], ["Ru", 1.49, 1.827, 19.908], ["Al", -0.001, 9.363, 20.832], ["Ru", 1.49, 4.643, 20.838]], "upper_crystal": {"fills_the_heights_above_A": 21.31, "vectors_A": [[-2.983, 0.0, 0.0], [0.0, -9.4332, 0.0], [0.0, 2.83, 0.9433]], "atoms_A": [["Ru", 1.49, 2.765, 17.065], ["Al", -0.001, 3.708, 18.951]]}}, "notes_on_the_results": {"doubts": ["In r²SCAN the guest hardly binds to this boundary, if at all, so it wouldn't gather there. Its site lies 3.3 Å from the plane, inside a grain."]}, "run_times": ["r²SCAN relaxation between two leads, in our DFT code (66 atoms): 15 s on one H200.", "r²SCAN relaxation of a bicrystal and its third vector, in our DFT code, 2 runs (156 atoms): 50 to 133 s each on 32 vCPUs (AMD EPYC, Intel Xeon).", "r²SCAN relaxation between two leads, in our DFT code, 2 runs (66 to 198 atoms): 51 to 190 s each on 32 vCPUs (AMD EPYC).", "r²SCAN transmission in our DFT code, 2 runs (102 to 306 atoms): 51 to 329 s each on one H100.", "PBEsol transmission in our DFT code (306 atoms): 231 s on one H100.", "LAK transmission in our DFT code (306 atoms): 313 s on one H100.", "PBEsol transmission in our DFT code, 2 runs (102 atoms): 696 to 966 s each on 32 vCPUs (AMD EPYC 9755, Intel Xeon).", "LAK transmission in our DFT code, 2 runs (102 atoms): 1,128 to 1,389 s each on 32 vCPUs (AMD EPYC 9755, Intel Xeon).", "r²SCAN relaxation of a bicrystal and its third vector, in our DFT code, 2 runs (52 atoms): 77 to 89 s each on 16 vCPUs (AMD EPYC 9755).", "r²SCAN transmission in our DFT code (102 atoms): 983 s on 32 vCPUs (AMD EPYC 9755)."]}